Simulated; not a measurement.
{"property": "adsorption energy", "adsorbate": "pyridine", "adsorbate_name": "pyridine", "adsorbate_formula": "C5H5N", "surface": "bare Cu(100)", "series": ["Adsorption of pyridine on bare Cu, changing the face"], "definition": "The energy of the slab with one adsorbate, less those of the relaxed clean slab and the free adsorbate, so that a negative one means binding. It has no zero-point, thermal or spin–orbit term.", "method": "Plane-wave PAW DFT, with a dipole correction and Gaussian smearing of 0.2 eV, extrapolated to none. r²SCAN+rVV10 relaxed the slabs at a cutoff of 570 eV with a shifted 2×2 mesh, and their energies are single points with a shifted 4×4 mesh. rev-vdW-DF2 and vdW-DF2 each relaxed the lowest structure and its references again, with no search of its own (so a looser form may be lower in it) and with the slab scaled to its own lattice, at 510 eV (570 for vdW-DF2). The free adsorbate is in a box, at Γ with 0.01 eV of smearing, relaxed from a conformer that the learned potential OrbMol chose. The DFT code's cutoffs are the middle of a smooth edge, and its single points have its search for lower electronic states. The slab's runs have no spin.", "slab": "The slab was cut from the bulk crystal, with 4 atomic layers. The lowest 2 are held at the bulk's places. Its cell has 64 Cu, and one adsorbate on one side, which is 0.99 per nm².", "search": "The learned potential PET-MAD with D3 and another learned potential proposed poses from 240 starts and 60 further moves. DFT took a few steps in 10 trials, and went on to relax 4. The search was for the whole molecule, and didn't look for its reactions, whose products may lie much lower. Starts were put in contact, so a barrier may lie between the gas and a structure here.", "known_errors": "Against 16 measured energies of NH₃ and small organic molecules on Cu, Ag, Au and Pt, r²SCAN+rVV10 failed our check. It missed them by 0.22 eV on average (31% of their mean), always binding too strongly, and changes between like cases by 0.22 eV (42%). The other methods' errors in the energies were 11% in rev-vdW-DF2, 34% in vdW-DF2 and 55% in RPBE (4 cases). Against the RPA on its own structures, on Cu, Ru, Mo and TiN, r²SCAN+rVV10 bound molecules more strongly by 0.42 eV on average (44%, in 38 cases), and atoms and radicals by 0.45 eV (12%, in 17). rev-vdW-DF2 did so by 21% and 13%. In 70 random cases, two searches that were at least as thorough as this one differed by over 0.05 eV in five (by up to 1.2 eV, or about 50%), and in a sixth only one of them found a minimum with the molecule whole. So a lower structure is missed in a few per cent or more. In 25 cases, 1.3 to 2 times the area moved the energy by 0.02 eV on average (1%), and 0.19 at most. On ten metallic faces two more held layers moved CO's and O's energies by 0.06 eV on average (2%), and by 0.13 at most.", "adsorption_energy_eV": {"r²SCAN+rVV10": -1.21, "rev-vdW-DF2": -0.79, "vdW-DF2": -0.71}, "agreement": "The 3 functionals agree on the sign. They span 0.50 eV, or 41% of r²SCAN+rVV10's value.", "log10_of_the_desorption_rate_per_s": {"about": "Only an estimate, which takes the binding energy for the barrier. Its prefactor of 1e16 per second is assumed, and could be off by two or three powers of ten. Each 0.1 eV of error in the energy is about another, and r²SCAN+rVV10 mostly binds too strongly, so the true rate is probably higher, and may lie outside the range. A reaction may come first.", "150 °C": {"r²SCAN+rVV10": 2, "range_over_the_functionals": [2, 8]}, "300 °C": {"r²SCAN+rVV10": 5, "range_over_the_functionals": [5, 10]}}, "in_r²SCAN+rVV10": {"geometry": {"about": "A bond here is a distance within 0.4 Å of the sum of two covalent radii, or 0.3 Å with H.", "binding": "Its N is bonded to 1 Cu of the surface; 5 of its C are each bonded to 1 Cu of the surface.", "bonds_to_the_surface": {"adsorbate N (which had bonds to 2 C) to surface Cu": {"ang": [2.02], "bond_index_ICOBI": [0.21]}, "adsorbate C (which had bonds to 2 C and 1 H) to surface Cu": {"ang": [2.16, 2.29, 2.47], "bond_index_ICOBI": [0.18, 0.13, 0.07]}, "adsorbate C (which had bonds to 1 C, 1 H and 1 N) to surface Cu": {"ang": [2.22, 2.23], "bond_index_ICOBI": [0.15, 0.13]}}, "height_of_its_lowest_N_over_the_outermost_Cu_ang": 2.04, "its_most_changed_bonds_free_and_adsorbed_ang": {"C–C": [[1.388, 1.428], [1.388, 1.417], [1.389, 1.409], [1.389, 1.401]], "C–N": [[1.334, 1.368], [1.334, 1.368]]}, "largest_move_in_the_slab_but_for_H_ang": {"Cu": 0.19}, "shortest_distance_to_its_periodic_images_ang": 5.27}, "parts_of_the_energy_eV": {"straining_the_slab": 0.17, "straining_the_adsorbate": 0.33, "between_its_periodic_images_without_the_slab": 0.0, "joining_the_two_in_those_shapes": -1.71}, "rVV10's_term_within_the_whole_eV": -0.56, "bader_charges_e": {"net_on_the_adsorbate's_atoms": -0.36, "at_its_closest_bonds_before_and_after": {"adsorbate N (which had bonds to 2 C)": [-1.24, -1.19], "adsorbate C (which had bonds to 1 C, 1 H and 1 N)": [0.58, 0.39], "adsorbate C (which had bonds to 2 C and 1 H)": [-0.01, -0.1], "surface Cu": [-0.02, 0.21]}}, "dipole_of_the_free_adsorbate_debye": 2.27, "work_function_clean_and_covered_eV": [4.66, 3.85], "d_band_centre_of_the_clean_site_from_the_fermi_level_eV": {"Cu": -2.5}, "other_relaxed_structures": [{"binding": "Its N is bonded to 1 Cu of the surface.", "closest_bonds": ["adsorbate N (which had bonds to 2 C) to surface Cu, 2.04 Å"], "energy_from_the_same_zero_eV": -1.1}], "structure": {"about": "In Å, from the slab's nearest atom, with z along the outward normal.", "cell_ang": [[10.07, 0.0, 0.0], [0.0, 10.07, 0.0], [0.0, 0.0, 26.0]], "adsorbate": ["C -2.72 2.24 2.09", "C -2.91 0.82 2.09", "C -1.79 -0.01 2.00", "N -0.50 0.45 1.91", "C -0.32 1.81 1.98", "C -1.39 2.72 2.09", "H -3.53 2.89 2.40", "H -3.88 0.40 2.33", "H -1.88 -1.08 2.15", "H 0.70 2.13 2.16", "H -1.18 3.76 2.29"], "nearest_atoms_of_the_slab": ["Cu 0.00 0.00 0.00", "Cu -2.67 2.67 -0.02", "Cu -0.09 2.61 -0.07", "Cu -2.67 0.04 -0.04", "Cu -2.62 -2.46 -0.18", "Cu -5.15 0.07 -0.18", "Cu 2.43 2.59 -0.17", "Cu -0.10 5.12 -0.18", "Cu -5.17 2.60 -0.17", "Cu -2.62 5.16 -0.17", "Cu -0.09 -2.50 -0.17", "Cu 2.47 0.07 -0.16", "Cu -5.13 5.11 -0.15"]}}, "as_the_other_functionals_relaxed_it": {"rev-vdW-DF2": {"lattice_longer_by_percent": 1.3, "binding": "Its N is bonded to 1 Cu of the surface; 4 of its C are each bonded to 1 Cu of the surface.", "bond_from_its_N_to_Cu_ang": 2.04}, "vdW-DF2": {"lattice_longer_by_percent": 5.4, "binding": "Its N is bonded to 1 Cu of the surface.", "bond_from_its_N_to_Cu_ang": 2.15}}, "orbital_levels_from_the_vacuum_eV": {"about": "An empty level within 1.2 eV of the vacuum is left out.", "r²SCAN+rVV10": {"free_adsorbate": {"highest_filled": -6.22, "lowest_empty": -1.66}}}, "runs_below": "They are those on the slab with its adsorbate, and any that ran out of memory. The references' had like inputs, and are left out with their warnings. The first steps were stopped after six on purpose, which the DFT code can call a failure.", "run_times": ["relaxations with a learned potential, and not DFT (75 atoms): 32 s on one shared H100.", "search for poses with the learned potential PET-MAD-S 1.6.0 and D3 (75 atoms): 1,075 s on 16 vCPUs (AMD EPYC).", "r²SCAN+rVV10 first steps from several poses in the DFT code, 3 runs (75 atoms): 611 to 813 s each on 8 vCPUs (AMD EPYC).", "r²SCAN+rVV10 relaxation, 4 runs (75 atoms): 110 to 636 s each on 8 vCPUs (AMD EPYC).", "r²SCAN+rVV10 single point, 2 runs (75 atoms): 289 to 616 s each on 16 vCPUs (AMD EPYC).", "rev-vdW-DF2 relaxation (75 atoms): 531 s on 8 vCPUs (AMD EPYC).", "rev-vdW-DF2 single point (75 atoms): 71 s on 16 vCPUs (AMD EPYC).", "vdW-DF2 relaxation (75 atoms): 917 s on 8 vCPUs (AMD EPYC).", "vdW-DF2 single point (75 atoms): 130 s on 16 vCPUs (AMD EPYC)."]}